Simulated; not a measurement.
{"material": "amorphous SiO₂/largely crystalline HfO₂ with an oxide layer of 75% Y and 25% Ta", "family": "dipole layers between amorphous silica and largely crystalline hafnia", "design": {"dopant": "Y", "codopant": "Ta", "share": 25}, "added_cations_1e14_per_cm2": {"Ta": 1.81, "Y": 5.44}, "method": "Learned potentials made this structure. NEP89 quenched the two films, and PET-MAD relaxed them, and then, with every mass set to 25 u, melted the middle of the stack at 5000 K, held it at 3200 K for 4.5 ps, cooled it to 1400 K in 9 ps and then to 100 K, and relaxed it. r²SCAN at 500 eV (PAW, Γ point, dipole correction) then relaxed it for up to 12 steps, towards 0.12 eV/Å. Atoms tagged 0 stayed where the potentials put them, and those tagged 2 moved as one body. The undoped stacks' and crystalline oxides' values were calculated beforehand in the DFT code, with the same PAW files. A threshold shift is the vacuum step of a blank, which is the same stack with a layer of HfO₂, less this stack's.", "check_against_measurements": "This method missed its check: for six elements, differences between mean shifts were 0.32 V off, where 0.25 was allowed and predicting no change gives 0.44. That supports a large change's direction, and not its size. The other quantities are unchecked. Measured with Y alone, in other stacks: −0.14 V for 0.1 nm of its oxide, and −0.22 V for 0.7 nm (Zheng et al., IEEE Transactions on Electron Devices, 2022).", "limits": "There is no silicon channel, gate metal or fixed charge, and the layer was put at the interface by hand. The potentials have no explicit long-range electrostatics. PET-MAD's energies favour large dipoles more than r²SCAN's do, so it probably exaggerates differences between layers. The slab's free faces can set its gap. The melt's height is fixed by an assumed volume for each oxide, which the added thickness mostly repeats.", "note": "This is one small glass. Its step scatters from glass to glass by 0.6 to 1.2 V, depending on the layer, so only the mean of many is a prediction. A state's shares are as the DFT code divides it among the atoms, and another division would give other shares.", "zero_of_the_shifts": "The blank only adds HfO₂ to HfO₂, which should shift nothing, yet its vacuum step lies 0.26 ± 0.05 V from that of the stack with no layer, for an unknown cause. So the zero of these shifts is unsure by about that much, and those from the blank were mostly more negative than the measured ones. This layer's mean shift is negative from the blank and positive from the stack with no layer, so the calculation doesn't show which way it moves a threshold.", "threshold_shift_of_all_cells_V": {"mean": -0.205, "standard_error": 0.072, "cells": 128, "mean_from_the_stack_with_no_layer": 0.06}, "r2SCAN": {"vacuum_step_hafnia_less_silica_eV": -1.412, "slab_gap_eV": 4.435, "highest_filled_state_shares": {"O": 0.95, "Si": 0.0, "Hf": 0.04, "Y": 0.01, "Ta": 0.0}, "lowest_empty_state_shares": {"O": 0.4, "Si": 0.01, "Hf": 0.11, "Y": 0.08, "Ta": 0.4}, "threshold_shift_V": -0.512, "largest_force_left_eV_per_angstrom": 0.095, "dopants": {"Ta": {"effective_coordination_number": 5.65, "oxygen_bond_angstrom": 1.988, "share_of_its_oxygens_on_Si": 0.08, "share_of_its_oxygens_on_Hf": 0.67}, "Y": {"effective_coordination_number": 5.27, "oxygen_bond_angstrom": 2.246, "share_of_its_oxygens_on_Si": 0.25, "share_of_its_oxygens_on_Hf": 0.71}}, "Si_O_Si_bridges": 43, "oxygens_on_one_Si": 10, "O_O_bonds": 0}, "structure_from_the_learned_potentials": {"cell_angstrom": [10.5, 10.5, 29.0], "elements": "O O O O O Si O Si O O O O Si O Si O Si O Si O O O O Si O Si Si Si O Si O O O Si O Si Si O Si Si O O Si O O Si O Si O O O O O O O Si Si O O O O Si O O O O O O Si O O Si O O O O Hf O Hf Hf Hf Hf O O O O O O O Hf O O O O O O Hf O Hf Hf O O O O O O Hf O O O O Hf O Hf O O O Hf O Hf O O O O Hf O O O O O Hf Hf Hf O O Hf Hf O O Hf O Hf Hf Hf Y O Y O O O O Ta O O Ta O O O O O O Y Y Y Y O", "tags": "1110100010101001100111111110100100011111110100100011001110100000010000101121112222212122212111212212111121221121212122222211221222121111121121121111111111111111111111", "positions_angstrom": [[3.66, 2.122, 9.941], [2.499, 7.71, 9.839], [6.129, 7.428, 11.925], [7.817, 4.798, 7.947], [9.474, 5.38, 14.228], [1.522, 1.25, 6.196], [5.402, 3.393, 7.69], [4.64, 0.647, 6.327], [7.267, 1.256, 12.298], [2.52, 8.545, 5.376], [4.143, 4.625, 9.744], [1.077, 5.396, 6.677], [4.406, 0.78, 9.398], [9.558, 6.74, 7.908], [8.636, 4.002, 6.791], [10.285, 0.735, 9.67], [2.204, 8.172, 11.392], [3.071, 0.876, 6.082], [10.462, 2.067, 8.55], [5.614, 3.16, 11.408], [1.133, 9.377, 11.185], [7.764, 6.98, 9.8], [7.975, 2.696, 10.25], [9.018, 6.923, 13.94], [9.418, 3.609, 12.244], [0.45, 0.364, 11.174], [6.68, 1.992, 10.993], [1.106, 8.886, 6.093], [9.356, 0.272, 16.186], [4.436, 5.568, 5.695], [0.708, 10.421, 5.633], [0.15, 3.082, 9.828], [4.964, 9.688, 5.694], [10.241, 6.297, 6.489], [1.336, 2.779, 5.59], [8.173, 10.413, 12.465], [4.89, 7.903, 12.908], [9.268, 5.071, 10.114], [4.081, 3.427, 10.849], [9.334, 3.561, 10.65], [3.662, 8.618, 12.087], [8.77, 7.095, 12.335], [2.011, 4.146, 6.223], [9.706, 0.282, 12.238], [1.316, 8.785, 7.72], [4.153, 4.334, 8.175], [3.124, 3.785, 12.067], [5.995, 3.208, 6.166], [0.04, 7.7, 5.711], [4.352, 5.691, 7.316], [10.01, 8.008, 14.7], [1.498, 1.325, 11.938], [7.597, 3.036, 6.06], [9.241, 5.176, 5.821], [3.248, 10.13, 9.39], [9.883, 3.848, 13.781], [7.624, 7.658, 11.29], [9.753, 3.099, 7.532], [7.78, 9.28, 11.368], [5.626, 4.54, 5.301], [3.855, 8.33, 7.615], [4.02, 8.399, 5.985], [4.667, 7.1, 5.249], [5.421, 1.825, 5.562], [1.115, 1.322, 7.741], [5.819, 0.82, 10.239], [2.792, 3.655, 7.576], [5.012, 0.698, 7.912], [2.661, 8.774, 8.637], [3.067, 4.83, 5.181], [4.426, 6.473, 13.555], [8.626, 5.834, 8.877], [1.76, 9.581, 15.835], [2.248, 2.876, 19.724], [2.164, 1.864, 23.818], [0.57, 7.891, 17.756], [3.859, 9.216, 19.649], [7.538, 2.191, 17.283], [7.414, 8.262, 23.391], [2.162, 5.676, 22.296], [0.414, 8.263, 23.393], [0.414, 3.011, 23.393], [7.414, 6.789, 22.003], [7.46, 10.484, 18.388], [0.413, 9.513, 21.808], [8.924, 2.853, 19.664], [0.414, 1.54, 22.003], [5.665, 7.117, 23.817], [0.414, 4.263, 21.81], [7.665, 1.638, 15.297], [9.162, 9.556, 23.764], [3.942, 3.962, 14.494], [2.087, 5.39, 20.19], [0.453, 5.255, 18.183], [9.163, 1.864, 23.817], [4.206, 2.69, 17.844], [3.914, 8.262, 23.394], [7.413, 1.539, 22.003], [7.141, 8.868, 15.561], [5.663, 5.675, 22.295], [4.048, 10.457, 17.979], [3.716, 5.178, 18.264], [5.57, 5.343, 20.118], [5.823, 7.87, 16.674], [2.163, 7.115, 23.819], [6.1, 0.174, 16.136], [5.663, 0.426, 22.292], [9.164, 7.115, 23.818], [5.56, 0.095, 20.104], [3.642, 7.795, 17.942], [3.912, 4.261, 21.812], [0.436, 9.217, 19.729], [7.413, 9.512, 21.807], [2.07, 6.502, 18.464], [3.912, 9.512, 21.81], [9.299, 0.188, 20.166], [2.161, 9.557, 23.767], [2.163, 0.426, 22.294], [0.414, 6.79, 22.004], [9.164, 0.427, 22.292], [5.663, 1.866, 23.818], [5.663, 4.307, 23.769], [0.336, 10.366, 18.076], [9.166, 5.347, 20.17], [7.413, 3.011, 23.393], [3.914, 1.539, 22.004], [9.123, 8.133, 19.735], [3.913, 6.788, 22.007], [7.411, 4.262, 21.81], [2.16, 4.306, 23.77], [7.416, 4.194, 19.731], [9.164, 5.676, 22.294], [5.442, 6.438, 18.069], [2.099, 8.014, 19.902], [5.904, 2.77, 19.632], [5.805, 1.203, 18.194], [4.035, 3.808, 19.738], [9.163, 4.305, 23.766], [2.212, 0.042, 20.064], [9.194, 1.271, 18.326], [5.664, 9.557, 23.766], [0.382, 3.895, 19.651], [7.39, 9.181, 19.816], [3.914, 3.011, 23.394], [9.216, 6.591, 18.187], [7.881, 10.137, 14.052], [4.041, 9.166, 16.141], [5.768, 8.036, 19.486], [5.278, 8.84, 14.193], [6.533, 3.0, 14.618], [1.645, 6.986, 12.3], [10.459, 9.201, 16.294], [2.492, 2.434, 15.977], [0.282, 2.503, 18.106], [3.543, 4.051, 16.344], [7.513, 7.016, 14.601], [7.295, 5.539, 18.182], [0.996, 3.851, 13.824], [5.293, 5.106, 16.402], [8.608, 8.321, 16.871], [2.386, 5.514, 16.091], [2.423, 5.566, 13.632], [2.157, 1.418, 18.013], [2.399, 2.287, 13.585], [6.009, 5.04, 14.41], [9.275, 2.709, 14.715]]}, "structure_after_r2SCAN": {"cell_angstrom": [10.5, 10.5, 29.0], "elements": "O O O O O Si O Si O O O O Si O Si O Si O Si O O O O Si O Si Si Si O Si O O O Si O Si Si O Si Si O O Si O O Si O Si O O O O O O O Si Si O O O O Si O O O O O O Si O O Si O O O O Hf O Hf Hf Hf Hf O O O O O O O Hf O O O O O O Hf O Hf Hf O O O O O O Hf O O O O Hf O Hf O O O Hf O Hf O O O O Hf O O O O O Hf Hf Hf O O Hf Hf O O Hf O Hf Hf Hf Y O Y O O O O Ta O O Ta O O O O O O Y Y Y Y O", "tags": "1110100010101001100111111110100100011111110100100011001110100000010000101121112222212122212111212212111121221121212122222211221222121111121121121111111111111111111111", "positions_angstrom": [[3.606, 2.129, 9.813], [2.5, 7.595, 9.726], [5.838, 7.243, 11.648], [7.817, 4.798, 7.947], [9.23, 5.112, 14.12], [1.522, 1.25, 6.196], [5.402, 3.393, 7.69], [4.64, 0.647, 6.327], [7.226, 1.165, 12.2], [2.52, 8.545, 5.376], [4.162, 4.636, 9.742], [1.077, 5.396, 6.677], [4.345, 0.761, 9.36], [9.558, 6.74, 7.908], [8.636, 4.002, 6.791], [10.087, 0.673, 9.502], [1.972, 7.96, 11.228], [3.071, 0.876, 6.082], [10.462, 2.067, 8.55], [5.468, 3.111, 11.463], [0.88, 9.124, 10.895], [7.6, 6.9, 9.628], [7.78, 2.7, 10.13], [8.733, 6.616, 13.687], [9.075, 3.435, 12.171], [0.246, 0.131, 10.942], [6.568, 1.969, 10.969], [1.106, 8.886, 6.093], [9.063, -0.232, 15.855], [4.436, 5.568, 5.695], [0.708, 10.421, 5.633], [0.049, 3.005, 9.884], [4.964, 9.688, 5.694], [10.241, 6.297, 6.489], [1.336, 2.779, 5.59], [7.993, 10.216, 12.279], [4.636, 7.642, 12.694], [9.233, 5.042, 10.114], [3.97, 3.395, 10.768], [9.166, 3.504, 10.582], [3.363, 8.433, 12.033], [8.472, 6.819, 12.1], [2.011, 4.146, 6.223], [9.539, 0.028, 12.047], [1.316, 8.785, 7.72], [4.153, 4.334, 8.175], [2.836, 3.672, 11.831], [5.995, 3.208, 6.166], [0.04, 7.7, 5.711], [4.352, 5.691, 7.316], [9.808, 7.694, 14.29], [1.358, 1.04, 11.644], [7.597, 3.036, 6.06], [9.241, 5.176, 5.821], [3.205, 10.112, 9.409], [9.637, 3.572, 13.684], [7.36, 7.506, 11.11], [9.753, 3.099, 7.532], [7.534, 9.119, 11.184], [5.626, 4.54, 5.301], [3.855, 8.33, 7.615], [4.02, 8.399, 5.985], [4.667, 7.1, 5.249], [5.421, 1.825, 5.562], [1.115, 1.322, 7.741], [5.695, 0.785, 10.273], [2.792, 3.655, 7.576], [5.012, 0.698, 7.912], [2.661, 8.774, 8.637], [3.067, 4.83, 5.181], [4.153, 6.199, 13.302], [8.626, 5.834, 8.877], [1.547, 9.137, 15.529], [2.0, 2.204, 19.205], [1.882, 1.137, 23.343], [0.356, 7.286, 17.31], [3.575, 8.562, 19.209], [7.279, 1.716, 17.058], [7.132, 7.535, 22.916], [1.88, 4.948, 21.821], [0.132, 7.536, 22.918], [0.132, 2.284, 22.918], [7.132, 6.062, 21.528], [7.171, 9.775, 17.824], [0.131, 8.786, 21.334], [8.703, 2.163, 19.334], [0.132, 0.813, 21.528], [5.383, 6.39, 23.342], [0.132, 3.536, 21.335], [7.383, 1.303, 15.017], [8.88, 8.829, 23.289], [3.717, 3.573, 14.126], [1.802, 4.692, 19.712], [0.193, 4.607, 17.704], [8.881, 1.137, 23.342], [4.004, 2.125, 17.362], [3.632, 7.535, 22.919], [7.131, 0.812, 21.528], [6.922, 8.564, 15.4], [5.381, 4.948, 21.82], [3.762, 9.862, 17.576], [3.495, 4.575, 17.859], [5.33, 4.672, 19.654], [5.656, 7.476, 16.451], [1.881, 6.388, 23.344], [5.793, -0.126, 15.778], [5.381, -0.301, 21.818], [8.882, 6.388, 23.343], [5.32, -0.571, 19.644], [3.386, 7.176, 17.514], [3.63, 3.534, 21.337], [0.175, 8.503, 19.278], [7.131, 8.786, 21.332], [1.807, 5.848, 17.986], [3.63, 8.785, 21.335], [8.94, -0.541, 19.71], [1.879, 8.83, 23.292], [1.881, -0.3, 21.819], [0.132, 6.063, 21.529], [8.882, -0.3, 21.817], [5.381, 1.139, 23.343], [5.381, 3.58, 23.294], [0.062, 9.761, 17.715], [8.894, 4.659, 19.674], [7.131, 2.284, 22.918], [3.632, 0.812, 21.529], [8.853, 7.431, 19.244], [3.631, 6.061, 21.532], [7.129, 3.535, 21.335], [1.878, 3.579, 23.295], [7.17, 3.487, 19.23], [8.882, 4.949, 21.819], [5.214, 5.868, 17.708], [1.834, 7.325, 19.469], [5.604, 2.108, 19.271], [5.52, 0.59, 17.798], [3.778, 3.152, 19.288], [8.881, 3.578, 23.292], [1.929, -0.642, 19.619], [8.913, 0.642, 17.96], [5.382, 8.83, 23.291], [0.121, 3.245, 19.184], [7.147, 8.52, 19.333], [3.632, 2.284, 22.919], [8.966, 5.922, 17.66], [7.609, 9.857, 13.809], [3.754, 8.591, 15.777], [5.482, 7.386, 19.149], [5.102, 8.521, 13.977], [6.279, 2.684, 14.384], [1.385, 6.732, 12.052], [10.224, 8.715, 15.943], [2.239, 1.993, 15.556], [-0.014, 1.86, 17.651], [3.338, 3.571, 15.974], [7.236, 6.727, 14.326], [7.038, 4.916, 17.73], [0.741, 3.54, 13.6], [5.024, 4.731, 15.965], [8.469, 7.778, 16.49], [2.147, 5.041, 15.784], [2.142, 5.267, 13.345], [1.876, 0.795, 17.507], [2.194, 1.998, 13.284], [5.758, 4.684, 13.99], [9.025, 2.431, 14.61]]}, "run_times": ["melt and quench of 2 cells with the learned potential PET-MAD, 64 runs (166 atoms): 3,038 to 5,411 s each on 4 vCPUs (AMD EPYC).", "r²SCAN relaxation, 128 runs (166 atoms): 117 to 782 s each on 16 vCPUs (AMD EPYC, Intel Xeon).", "HSE06 single point, 4 runs (166 atoms): 373 to 841 s each on 16 vCPUs (AMD EPYC, Intel Xeon)."]}